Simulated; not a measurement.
{"formula": "In2Si2O7", "space_group": "C2/m", "property": "Seebeck coefficient against doping and temperature", "of": {"carriers": "holes"}, "method": {"name": "Boltzmann equation at a constant relaxation time, on HSE06's bands with spin–orbit coupling, as our own script fitted them to its levels and r²SCAN's", "program": "The DFT code and BoltzTraP2 26.3.1", "known_error": "In our only tests with gaps over 1 eV in r²SCAN, on three oxides and TiCoSb, whose gaps reach 2.2 eV, it fell short of all 14 measured coefficients, typically by a third."}, "notes": ["BoltzTraP2 interpolated the bands from 341 k-points that symmetry leaves distinct, and misses further points near the edges by about 2 meV.", "Each mass is that of one parabolic band with as many holes and the same conductivity or Seebeck coefficient.", "The values without an axis are for grains of all orientations side by side. In so low a symmetry the axes are the conductivity's principal ones, which are found anew at each doping and temperature.", "While one sign of carrier conducts, the coefficient depends on how the relaxation time changes with energy, and not on its length. The second set of values has scattering in proportion to the density of states, which in doped crystals missed measurements by more, nearly always falling short, and sometimes had the wrong sign.", "Doping only moves the Fermi level in the static crystal's bands, which is crude at 10²¹ per cm³. Phonon drag and polarons are left out, and whether the crystal can be so doped or so heated isn't calculated.", "The remaining notes are on the crystal's structure and ground state.", "The gap in r²SCAN is typically 20 to 30% too narrow, by our tests."], "caution": "Some of these results are doubtful; see the notes after them.", "values": {"net_doping_per_cm3": [1e+18, 1e+19, 1e+20, 1e+21], "seebeck_coefficient_microvolt_per_K": {"300 K": [650, 454, 274, 154], "600 K": [820, 622, 426, 242], "900 K": [876, 677, 479, 285]}, "seebeck_coefficient_with_scattering_by_density_of_states_microvolt_per_K": {"300 K": [521, 324, 137, -6], "600 K": [679, 481, 285, 105], "900 K": [763, 565, 368, 180]}, "seebeck_coefficient_by_axis_microvolt_per_K": {"best conducting": {"300 K": [627, 431, 251, 180], "600 K": [834, 636, 439, 252], "900 K": [879, 680, 482, 286]}, "second": {"300 K": [706, 510, 323, 126], "600 K": [807, 609, 412, 230], "900 K": [876, 678, 481, 288]}, "third": {"300 K": [628, 432, 253, 147], "600 K": [813, 615, 419, 238], "900 K": [869, 670, 472, 278]}}, "conductivity_over_relaxation_time_1e18_per_ohm_m_s": {"300 K": [0.014, 0.14, 1.3, 8.2], "600 K": [0.0064, 0.064, 0.63, 5.6], "900 K": [0.0047, 0.047, 0.46, 4.4]}, "conductivity_over_relaxation_time_by_axis_1e18_per_ohm_m_s": {"best conducting": {"300 K": [0.019, 0.19, 1.7, 11], "600 K": [0.0085, 0.085, 0.84, 7.8], "900 K": [0.0064, 0.064, 0.64, 6.1]}, "second": {"300 K": [0.012, 0.12, 1.2, 8.2], "600 K": [0.0061, 0.061, 0.6, 5.1], "900 K": [0.0043, 0.043, 0.43, 4.0]}, "third": {"300 K": [0.012, 0.11, 1.0, 5.6], "600 K": [0.0046, 0.046, 0.45, 4.0], "900 K": [0.0033, 0.033, 0.32, 3.1]}}, "fermi_level_below_the_valence_band_top_eV": {"300 K": [-0.12, -0.06, 0.0, 0.07], "600 K": [-0.35, -0.23, -0.11, 0.01], "900 K": [-0.6, -0.42, -0.24, -0.06]}, "conductivity_mass_in_electron_masses": {"300 K": [2.0, 2.0, 2.2, 3.4], "600 K": [4.4, 4.4, 4.5, 5.0], "900 K": [6.0, 6.0, 6.1, 6.4]}, "seebeck_mass_in_electron_masses": {"300 K": [3.4, 3.4, 3.8, 6.4], "600 K": [6.3, 6.3, 6.4, 6.8], "900 K": [6.4, 6.4, 6.4, 6.5]}, "highest_power_factor_over_relaxation_time_1e10_W_per_m_K2_s": {"300 K": 20, "600 K": 33, "900 K": 36}, "doping_at_that_power_factor_per_cm3": {"300 K": 1e+21, "600 K": 1e+21, "900 K": 1e+21}, "seebeck_coefficient_at_that_power_factor_microvolt_per_K": {"300 K": 154, "600 K": 242, "900 K": 285}, "gap_of_these_bands_eV": 4.71}, "structure": {"cell": {"a": 6.65, "b": 8.634, "c": 4.711, "beta": 102.82}, "sites": [["In", "4g", 0, 0.3078, 0], ["Si", "4i", 0.2201, 0, 0.4101], ["O", "2c", 0, 0, 0.5], ["O", "4i", 0.3897, 0, 0.7171], ["O", "8j", 0.2349, 0.1558, 0.2186]], "relaxed_in": "r²SCAN", "starting_structure": "a measured one from the Crystallography Open Database"}, "ground_state": {"method": "r²SCAN", "program": "dft", "energy_above_hull_meV_per_atom": 0, "magnetic_order": "none"}, "notes_on_the_results": {"notes": ["The bands are r²SCAN's, corrected by a fit to HSE06's own levels at 100 k-points. Near the edges the fit misses a point that is left out of it by about 19 meV, on average.", "The bands have a gap of 4.71 eV, against a gap of 3.63 eV in r²SCAN with spin–orbit coupling.", "Within 0.3 eV of their top, the valence bands have maxima at a point near k = (0.22, 0, 0.4) (2 valleys), at the zone-boundary point k = (0, 0, 0.5) (one valley, 0.07 eV lower) and at Γ (one valley, 0.07 eV lower). Here k is in the reciprocal axes of the conventional cell. Near the valence band's top the fit misses one of HSE06's own levels by 55 meV, so a valley there may be only the fit's, and the holes' masses and coefficients may be well off. Valleys with a barrier of under 15 meV between them count as one.", "The highest power factor is sought among the dopings of 10¹⁷ to 10²¹ per cm³ that give the coefficient the carriers' own sign, and leave the Fermi level within 0.5 eV of the gap. At 300, 600 and 900 K it is still rising at one of those limits."]}, "run_times": {"this_property": ["r²SCAN+SOC single point with band energies, 8 runs (11 atoms, 80 k-points): from 12 s (bands at 22 k-points) to 79 s (bands at 112 k-points) on 16 vCPUs, summing to 4.1 min.", "Gaussian-process model of a hybrid's correction to the bands, 5 runs: 3 to 5 s each on 4 vCPUs (AMD EPYC), summing to 17 s.", "HSE06+SOC single point with band energies, 4 runs (11 atoms, 36 k-points, light settings): from 4.2 min to 5.7 min (both of those: bands at 20 k-points) on 16 vCPUs, summing to 20 min.", "BoltzTraP2, band interpolation and Boltzmann transport (11 atoms, 8 bands, 341 irreducible k-points): 33 s on 4 vCPUs (AMD EPYC).", "BoltzTraP2, band interpolation and search for valleys (11 atoms, 8 bands, 341 irreducible k-points): 24 s on 4 vCPUs (AMD EPYC).", "Together these used 6.5 vCPU-hours."]}}